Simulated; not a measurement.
{"material": "amorphous Si₅₆B₃₄Mg₁₀ oxide", "family": "silicate glasses and oxynitrides", "design": {"base": "Si", "second": "B", "second_percent": 34, "third": "Mg", "third_percent": 10, "fourth": null, "fourth_percent": 0, "nitrogen": 0}, "nominal_atomic_percent": {"B": 12.45, "Mg": 3.66, "O": 63.37, "Si": 20.51}, "method": "One cell of this glass, which learned potentials quenched from the melt and DFT then relaxed. One cell's values scatter about the glass's. Springs kept the hot anions from pairing. So fast a quench leaves more disorder than a real glass has, and the composition may really crystallise or unmix. VASP then calculated the cells in r²SCAN+rVV10 at one k-point, without spin. A cell counts as relaxed if no force is over 0.15 eV/Å. A learned potential proposes how the ions follow a strain or a field, and directions in which it slides are pinned. That can leave one cell's modulus a fifth too high. The moduli are Voigt's averages, an upper bound. Neighbours are counted within 1.32 times the cation's usual distance to its three nearest anions, and their means are over the cations. The mean bond length averages each kind of bond's median. The formation energy is from the elements' crystals and molecules, whose runs had their own cutoff and k-meshes, with no correction. The electrons' responses are plain r²SCAN's. The spectrum is of independent electrons on a finer mesh, with the empty bands raised by HSE06's shift. Tauc's line is fitted where α is 30,000 to 200,000 per cm, and no gap is given where it ends well below the cells' lowest transitions. The index is at 633 nm, from ε∞ in a finite field, with that spectrum's dispersion.", "check_against_measurements": {"summary": "Against measurements on dense films and bulk glasses of oxides and oxynitrides, this method's mean error, and its root-mean-square error in a change, were: density 1% low and 5% (45 cases); Young's modulus 18% low and 21% (29 cases); index 1% high and 3% (34 cases); dielectric constant κ 3% low and 37% (76 cases); Tauc gap 13% low and 23% (31 cases, and 1 with no value). Over amorphous materials of all sorts, they were 1% high and 2% for 50 bond lengths, and 1% high and 13% for 53 coordination numbers. No formation energy or thermal conductivity was compared.", "properties": {"density": {"bar": "met", "least_change_taken_as_resolved": "12%"}, "Young's modulus": {"bar": "missed, with an error in a change of 21% (23% among films), against a bar of 11% and 64% for predicting no change", "least_change_taken_as_resolved": "26%"}, "refractive index": {"bar": "missed, with an error in a change of 4.1% among films, against a bar of 3.5% and 19% for predicting no change", "least_change_taken_as_resolved": "7%"}, "dielectric constant κ": {"bar": "missed, with an error in a change of 37% (45% among films), against a bar of 15% and 90% for predicting no change", "least_change_taken_as_resolved": "57%"}, "Tauc gap": {"bar": "missed, with an error in a change of 23%, against a bar of 9% and 39% for predicting no change", "least_change_taken_as_resolved": "26%"}, "mean bond length": {"bar": "missed, with an error in a change of 2.7% among films, against a bar of 2% and 22% for predicting no change", "least_change_taken_as_resolved": "4%"}, "mean coordination number": {"bar": "missed, with an error in a change of 13% (15% among films), against a bar of 10% and 69% for predicting no change", "least_change_taken_as_resolved": "17%"}}}, "caution": "Some of these results are doubtful; see the notes after them.", "atoms_in_the_cell": {"B": 12, "Mg": 4, "O": 62, "Si": 20}, "density_g_per_cm3": 2.14, "youngs_modulus_gpa": 39.523, "mean_coordination": 3.778, "mean_bond_length_angstrom": 1.612, "formation_energy_ev_per_atom": -2.804, "bulk_modulus_gpa": 29.651, "shear_modulus_gpa": 15.465, "failures": [], "structure_from_the_learned_potential": {"cubic_cell_side_angstrom": 11.139, "positions_angstrom": {"B": [[0.16, 5.655, 10.388], [5.999, 0.499, 9.937], [6.751, 8.629, 5.03], [8.735, 8.286, 0.245], [9.371, 4.56, 9.379], [9.35, 11.092, 3.538], [8.232, 10.132, 1.686], [5.589, 2.789, 10.631], [6.057, 4.308, 7.155], [4.245, 3.736, 8.667], [6.14, 2.576, 4.164], [1.469, 5.359, 1.394]], "Mg": [[3.693, 4.972, 0.172], [0.761, 7.304, 7.756], [1.772, 7.564, 10.522], [2.114, 4.434, 6.719]], "O": [[9.318, 0.431, 4.8], [7.739, 7.002, 7.381], [1.836, 11.125, 1.945], [3.816, 9.326, 4.957], [8.526, 7.009, 10.986], [7.957, 0.751, 7.054], [6.2, 9.22, 3.943], [0.373, 2.146, 1.747], [1.197, 9.035, 4.832], [1.212, 8.879, 9.046], [9.665, 4.318, 8.065], [10.526, 11.08, 2.837], [8.23, 10.564, 2.972], [8.436, 11.049, 0.679], [5.938, 2.972, 0.78], [0.679, 6.141, 0.466], [3.703, 9.832, 8.978], [6.607, 3.51, 3.264], [3.538, 6.672, 10.215], [9.299, 0.248, 9.324], [8.142, 8.794, 1.38], [10.923, 7.012, 4.09], [10.335, 4.689, 10.345], [2.67, 6.121, 1.689], [3.946, 9.631, 2.464], [3.772, 4.796, 4.11], [5.885, 7.969, 5.878], [7.055, 1.805, 4.829], [9.59, 9.06, 10.634], [8.592, 9.445, 7.787], [1.375, 8.555, 2.279], [5.529, 5.538, 6.843], [5.26, 8.598, 10.777], [9.42, 5.291, 5.587], [9.334, 2.71, 5.979], [2.818, 9.402, 0.211], [11.018, 0.071, 0.208], [2.548, 8.147, 7.032], [5.31, 3.411, 7.827], [4.727, 7.247, 3.232], [2.436, 6.871, 4.028], [10.182, 7.621, 6.6], [0.841, 4.705, 2.516], [4.822, 2.387, 4.405], [2.474, 3.039, 5.54], [2.223, 10.483, 6.879], [7.44, 5.029, 1.289], [8.068, 4.717, 9.787], [6.054, 6.094, 10.505], [4.968, 0.048, 10.755], [8.09, 8.661, 5.319], [2.009, 4.049, 0.647], [0.801, 5.844, 6.36], [5.36, 7.569, 8.423], [4.588, 3.576, 10.076], [3.079, 4.221, 8.362], [2.688, 2.698, 2.895], [4.822, 5.074, 1.854], [0.638, 6.304, 9.331], [6.224, 1.827, 9.888], [6.736, 10.78, 9.156], [7.331, 4.036, 6.783]], "Si": [[8.383, 1.44, 5.645], [6.163, 4.184, 1.87], [2.48, 9.669, 1.805], [1.476, 3.287, 2.016], [10.649, 6.336, 5.549], [9.618, 10.698, 10.745], [3.401, 3.211, 4.289], [8.924, 4.128, 6.622], [3.624, 6.036, 3.069], [8.663, 8.203, 6.78], [1.18, 7.798, 3.743], [7.561, 5.716, 10.976], [6.12, 6.996, 7.141], [4.652, 8.796, 3.666], [2.392, 9.441, 8.147], [2.467, 9.269, 5.785], [0.341, 0.55, 1.697], [5.023, 7.209, 9.961], [4.208, 9.785, 10.512], [8.125, 10.909, 8.3]]}}, "structure_relaxed_by_dft": {"cubic_cell_side_angstrom": 11.138, "positions_angstrom": {"B": [[0.149, 5.653, 10.38], [6.012, 0.493, 9.947], [6.76, 8.634, 5.017], [8.717, 8.284, 0.235], [9.36, 4.547, 9.38], [9.352, 11.074, 3.545], [8.219, 10.132, 1.678], [5.598, 2.784, 10.653], [6.066, 4.309, 7.15], [4.257, 3.751, 8.69], [6.139, 2.579, 4.178], [1.469, 5.358, 1.398]], "Mg": [[3.682, 4.981, 0.175], [0.76, 7.321, 7.748], [1.751, 7.573, 10.509], [2.11, 4.434, 6.755]], "O": [[9.315, 0.406, 4.814], [7.736, 7.005, 7.378], [1.848, 11.125, 1.947], [3.819, 9.339, 4.941], [8.505, 7.01, 10.96], [7.952, 0.749, 7.058], [6.206, 9.226, 3.929], [0.367, 2.142, 1.762], [1.196, 9.045, 4.817], [1.213, 8.893, 9.036], [9.652, 4.306, 8.066], [10.533, 11.064, 2.847], [8.234, 10.555, 2.967], [8.439, 11.052, 0.673], [5.947, 2.967, 0.805], [0.693, 6.132, 0.455], [3.708, 9.842, 8.966], [6.601, 3.527, 3.286], [3.516, 6.673, 10.208], [9.314, 0.248, 9.321], [8.108, 8.794, 1.362], [10.93, 7.008, 4.086], [10.33, 4.678, 10.346], [2.676, 6.111, 1.689], [3.949, 9.608, 2.444], [3.762, 4.798, 4.118], [5.888, 7.976, 5.867], [7.061, 1.803, 4.827], [9.594, 9.058, 10.642], [8.605, 9.444, 7.785], [1.368, 8.555, 2.263], [5.539, 5.534, 6.816], [5.25, 8.587, 10.766], [9.432, 5.282, 5.59], [9.341, 2.697, 5.973], [2.812, 9.405, 0.195], [11.029, 0.064, 0.22], [2.543, 8.168, 7.018], [5.33, 3.428, 7.859], [4.747, 7.239, 3.234], [2.45, 6.89, 4.015], [10.184, 7.616, 6.588], [0.833, 4.704, 2.524], [4.82, 2.398, 4.428], [2.47, 3.046, 5.569], [2.219, 10.504, 6.864], [7.43, 5.044, 1.294], [8.058, 4.706, 9.794], [6.034, 6.081, 10.495], [4.977, 0.04, 10.765], [8.1, 8.661, 5.313], [2.013, 4.032, 0.655], [0.815, 5.851, 6.36], [5.345, 7.557, 8.41], [4.591, 3.573, 10.101], [3.095, 4.25, 8.38], [2.674, 2.698, 2.922], [4.816, 5.07, 1.863], [0.596, 6.332, 9.324], [6.233, 1.824, 9.909], [6.751, 10.773, 9.166], [7.334, 4.027, 6.762]], "Si": [[8.385, 1.426, 5.648], [6.166, 4.187, 1.884], [2.481, 9.664, 1.791], [1.471, 3.282, 2.027], [10.658, 6.332, 5.546], [9.629, 10.698, 10.743], [3.395, 3.213, 4.312], [8.928, 4.115, 6.617], [3.639, 6.032, 3.066], [8.667, 8.205, 6.777], [1.182, 7.802, 3.733], [7.544, 5.716, 10.972], [6.115, 6.997, 7.126], [4.66, 8.792, 3.658], [2.39, 9.465, 8.134], [2.468, 9.293, 5.768], [0.346, 0.542, 1.711], [5.006, 7.2, 9.949], [4.208, 9.785, 10.504], [8.135, 10.907, 8.302]]}}, "notes_on_the_results": {"known_limit": "Over the 6 cells of amorphous Si₅₆B₃₄Mg₁₀ oxide, 4 of the 72 B atoms have only two neighbours. The learned potential's fast quench often leaves such atoms, so boron's coordination here, and the properties that depend on it, needn't be a real glass's."}, "run_times": ["melt and quench on the learned potential PET-MAD-S 1.6 (with VASP's single points, to correct its pressure), 6 runs (96 to 98 atoms): 7,489 to 9,082 s each on 4 vCPUs (AMD EPYC).", "r²SCAN+rVV10 relaxation in VASP, 6 runs (96 to 98 atoms): 270 to 369 s each on 16 vCPUs (AMD EPYC, Intel Xeon).", "r²SCAN response to a field in VASP, 4 runs (96 to 98 atoms): 1,292 to 2,083 s each on 16 vCPUs (AMD EPYC).", "r²SCAN response to a field in VASP (again, by damped steps, as the Born charges had missed their sum rule), 2 runs (96 to 98 atoms): 1,346 to 1,500 s each on 16 vCPUs (AMD EPYC).", "r²SCAN+rVV10 force constants in VASP, 4 runs (96 to 98 atoms): 392 to 869 s each on 16 vCPUs (AMD EPYC, Intel Xeon).", "r²SCAN+rVV10 elastic constants in VASP, 5 runs (96 to 98 atoms): 855 to 1,111 s each on 16 vCPUs (AMD EPYC, Intel Xeon).", "HSE06 levels in VASP, 4 runs (96 to 98 atoms): 127 to 220 s each on 16 vCPUs (AMD EPYC).", "r²SCAN optical spectrum in VASP, 4 runs (96 to 98 atoms): 481 to 703 s each on 16 vCPUs (AMD EPYC, Intel Xeon).", "r²SCAN+rVV10 elastic constants in VASP, with no result: 810 s on 16 vCPUs (AMD EPYC)."]}